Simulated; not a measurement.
{"formula": "Cd4OS3", "space_group": "Pmn2_1", "property": "effective masses", "method": {"name": "r²SCAN without spin–orbit coupling or phonons, as the bare bands' conductivity masses, averaged over each edge's carriers at 300 K", "program": "The DFT code and BoltzTraP2 26.3.1", "known_error": "In our tests against HSE06 with spin–orbit coupling, r²SCAN's mean masses were 8% off for the electrons of 12 semiconductors and 13% off for the holes of nine, which were mostly too light."}, "notes": ["A carrier's mass is the harmonic mean over directions.", "The distance to the next band is the least at one k-point, among the states within 0.1 eV of the edge.", "The remaining notes are on the crystal's structure and ground state.", "The gap of an oxide of Zn, Cd, In or tetravalent Sn in r²SCAN is often half the real one."], "structure": {"cell": {"a": 8.03, "b": 6.96, "c": 6.507}, "sites": [["Cd", "2a", 0, 0.1262, 0], ["Cd", "2a", 0, 0.8214, 0.4485], ["Cd", "4b", 0.2285, 0.6793, 0.0023], ["O", "2a", 0, 0.8263, 0.1096], ["S", "2a", 0, 0.1543, 0.6091], ["S", "4b", 0.2465, 0.3294, 0.1117]], "relaxed_in": "r²SCAN", "starting_structure": "a calculated one from the Alexandria database"}, "values": {"electron_mass_mₑ": 0.15, "electron_masses_by_direction_mₑ": {"along c": 0.14, "along b": 0.15, "along a": 0.16}, "electron_density_of_states_mass_mₑ": 0.14, "effective_density_of_conduction_states_at_300_K_per_cm3": 1.4e+18, "conduction_bottom_at": "Γ", "distance_to_the_next_conduction_band_eV": 1.57, "hole_mass_mₑ": 1.2, "hole_masses_by_direction_mₑ": {"along a": 0.67, "along b": 1.9, "along c": 2.3}, "hole_density_of_states_mass_mₑ": 1.5, "effective_density_of_valence_states_at_300_K_per_cm3": 4.7e+19, "valence_top_at": "Γ", "distance_to_the_next_valence_band_eV": 0.0}, "ground_state": {"method": "r²SCAN", "program": "dft", "energy_above_hull_meV_per_atom": 37, "magnetic_order": "none"}, "run_times": {"this_property": ["r²SCAN single point with band energies, 6 runs (16 atoms, 36 k-points): from 13 s (bands at 36 k-points) to 38 s (bands at 320 k-points) on 16 vCPUs (AMD EPYC), summing to 2.7 min.", "BoltzTraP2, band interpolation and Boltzmann transport (16 atoms, 5 bands, 386 irreducible k-points): 11 s on 4 vCPUs (AMD EPYC).", "Together these used 44 vCPU-minutes."]}}